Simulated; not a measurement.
{"formula": "Mg2GaPN4", "space_group": "Pmn2_1", "property": "Seebeck coefficient against doping and temperature", "of": {"carriers": "holes"}, "method": {"name": "Boltzmann equation at a constant relaxation time, on r²SCAN's bands with spin–orbit coupling", "program": "The DFT code and BoltzTraP2 26.3.1"}, "notes": ["BoltzTraP2 interpolated the bands from 192 k-points that symmetry leaves distinct, and misses further points near the edges by about 1 meV.", "Each mass is that of one parabolic band with as many holes and the same conductivity or Seebeck coefficient.", "While one sign of carrier conducts, the coefficient depends on how the relaxation time changes with energy, and not on its length. The second set of values has scattering in proportion to the density of states, which in doped crystals missed measurements by more, nearly always falling short, and sometimes had the wrong sign.", "The highest power factor is sought among the dopings of 10¹⁷ to 10²¹ per cm³ that give the coefficient the carriers' own sign, and leave the Fermi level within 0.5 eV of the gap.", "Doping only moves the Fermi level in the static crystal's bands, which is crude at 10²¹ per cm³. Phonon drag and polarons are left out, and whether the crystal can be so doped or so heated isn't calculated.", "The remaining notes are on the crystal's structure and ground state.", "The gap in r²SCAN is typically 20 to 30% too narrow, by our tests."], "caution": "Some of these results are doubtful; see the notes after them.", "values": {"net_doping_per_cm3": [1e+18, 1e+19, 1e+20, 1e+21], "seebeck_coefficient_microvolt_per_K": {"300 K": [659, 461, 267, 91], "600 K": [732, 534, 336, 143], "900 K": [768, 569, 371, 175]}, "seebeck_coefficient_with_scattering_by_density_of_states_microvolt_per_K": {"300 K": [602, 405, 219, 78], "600 K": [700, 501, 306, 123], "900 K": [740, 542, 344, 150]}, "seebeck_coefficient_by_axis_microvolt_per_K": {"a": {"300 K": [659, 461, 267, 91], "600 K": [731, 533, 335, 142], "900 K": [765, 566, 368, 171]}, "b": {"300 K": [616, 418, 225, 61], "600 K": [690, 491, 294, 106], "900 K": [739, 541, 344, 158]}, "c": {"300 K": [681, 483, 287, 103], "600 K": [751, 553, 355, 160], "900 K": [795, 596, 398, 204]}}, "conductivity_over_relaxation_time_1e18_per_ohm_m_s": {"300 K": [0.015, 0.15, 1.5, 14], "600 K": [0.014, 0.14, 1.4, 13], "900 K": [0.012, 0.12, 1.2, 11]}, "conductivity_over_relaxation_time_by_axis_1e18_per_ohm_m_s": {"a": {"300 K": [0.039, 0.39, 3.9, 35], "600 K": [0.035, 0.35, 3.5, 32], "900 K": [0.031, 0.31, 3.1, 29]}, "b": {"300 K": [0.0024, 0.024, 0.23, 1.4], "600 K": [0.0015, 0.015, 0.15, 1.1], "900 K": [0.0012, 0.012, 0.11, 0.93]}, "c": {"300 K": [0.0044, 0.044, 0.45, 4.8], "600 K": [0.0047, 0.047, 0.47, 4.7], "900 K": [0.0046, 0.046, 0.46, 4.6]}}, "fermi_level_below_the_valence_band_top_eV": {"300 K": [-0.13, -0.07, -0.01, 0.09], "600 K": [-0.32, -0.2, -0.08, 0.07], "900 K": [-0.53, -0.35, -0.17, 0.04]}, "conductivity_mass_in_electron_masses": {"300 K": [1.8, 1.8, 1.9, 2.0], "600 K": [2.1, 2.1, 2.1, 2.2], "900 K": [2.3, 2.3, 2.3, 2.5]}, "seebeck_mass_in_electron_masses": {"300 K": [3.6, 3.6, 3.6, 3.2], "600 K": [3.2, 3.2, 3.1, 2.9], "900 K": [2.8, 2.8, 2.8, 2.6]}, "highest_power_factor_over_relaxation_time_1e10_W_per_m_K2_s": {"300 K": 14, "600 K": 27, "900 K": 35}, "doping_at_that_power_factor_per_cm3": {"300 K": 4e+20, "600 K": 7e+20, "900 K": 9e+20}, "seebeck_coefficient_at_that_power_factor_microvolt_per_K": {"300 K": 158, "600 K": 174, "900 K": 181}, "gap_of_these_bands_eV": 3.13}, "structure": {"cell": {"a": 6.144, "b": 5.633, "c": 5.075}, "sites": [["Mg", "4b", 0.2479, 0.171, 0], ["Ga", "2a", 0, 0.3542, 0.4933], ["P", "2a", 0, 0.6644, 0.9904], ["N", "2a", 0, 0.3924, 0.1112], ["N", "2a", 0, 0.6553, 0.667], ["N", "4b", 0.2226, 0.8126, 0.089]], "relaxed_in": "r²SCAN", "starting_structure": "a calculated one from the Alexandria database"}, "ground_state": {"method": "r²SCAN", "program": "dft", "energy_above_hull_meV_per_atom": 34, "magnetic_order": "none"}, "notes_on_the_results": {"notes": ["The bands have a gap of 3.13 eV, against a gap of 3.13 eV without spin–orbit coupling.", "Within 0.3 eV of their top, the valence bands have maxima at Γ (one valley) and at the zone-boundary point k = (0, 0, 0.5) (one valley, in one spin–orbit branch, 0.26 eV lower). Here k is in the reciprocal axes of the conventional cell. Valleys with a barrier of under 15 meV between them count as one. Where the coupling parts the spins, a valley that is named for a point may lie beside it.", "The values without an axis are for grains of all orientations side by side. It can conduct under 5% as well along b as it does at best, so the coefficient there is of little use."], "on_the_method": {"known_error": "In our only tests with gaps over 1 eV in r²SCAN, on three oxides and TiCoSb, whose gaps reach 2.2 eV, it fell short of all 14 measured coefficients, typically by a third."}}, "run_times": {"this_property": ["r²SCAN+SOC single point with band energies, 3 runs (16 atoms, 54 k-points): from 25 s (bands at 45 k-points) to 45 s (bands at 117 k-points) on 16 vCPUs (AMD EPYC), summing to 1.7 min.", "BoltzTraP2, band interpolation and Boltzmann transport (16 atoms, 16 bands, 192 irreducible k-points): 6 s on 4 vCPUs (Intel Xeon).", "BoltzTraP2, band interpolation and search for valleys (16 atoms, 16 bands, 192 irreducible k-points): 3 s on 4 vCPUs (AMD EPYC).", "Together these used 28 vCPU-minutes."]}}